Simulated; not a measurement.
{"formula": "ZrCo4In", "space_group": "F-43m", "property": "orbital make-up of the electronic states", "method": {"name": "r²SCAN, with Löwdin's projections of the states", "program": "our DFT code", "known_error": "In our tests on 61 crystals, our DFT code and VASP agreed within 0.05 eV on a centre and 1 point on a share nine times in ten, but another choice of orbitals often changes a share by 10 to 60% of itself, and typically moves a centre by 0.1 eV, or by 0.3 for an early metal's d and 0.7 for a metal's p."}, "notes": ["Our DFT code projects the states on free atoms' orbitals, made orthogonal by Löwdin's method, and our own script averages over energy, so counts and shares are approximate.", "A shell's centre is the mean energy of the middle 80% of its filled states, over all its element's atoms, and its marks are the means around their 10% and 90% points. Its count includes its share of the bonds, so a formally empty shell has one too.", "Energies are from the Fermi level, and states are counted down to −12 eV, or −17 for Zr 4d, In 5s and In 5p. A shell may have gaps between its marks, so its centre is a mean and needn't be a level. Weight in a distant band can pull a mark far out, and the centre too.", "Densities of states are of both spins, and are converged to about 5%, except beside narrow peaks and in dips. Those at the Fermi level are averaged over about 0.1 eV, so beside a steep edge they take in its tail.", "The rest of the states lies in shells that aren't named, such as most elements' outer s, or in no orbital, as between the atoms. Most metals' empty p shells aren't projected on, so their neighbours' counts and shares take in part of that weight.", "These states are calculated without spin–orbit coupling, which would split In 5p.", "The remaining notes are on the crystal's structure and ground state.", "r²SCAN puts the magnetic metals Cr, Fe and Co too low in energy beside many of their compounds, so one that has been made can seem unstable, most of all where that element is among its competing phases.", "r²SCAN can give a metal moments that are too large, or that the real one lacks, and can choose the wrong order."], "structure": {"cell": {"a": 6.949}, "sites": [["Zr", "4a", 0, 0, 0], ["Co", "16e", 0.6262, 0.6262, 0.6262], ["In", "4c", 0.25, 0.25, 0.25]], "relaxed_in": "r²SCAN", "starting_structure": "a calculated one from the Alexandria database"}, "values": {"filled_shells": {"Zr 4d": {"electrons_per_atom": 3.3, "centre_eV": -2.68, "lower_mark_eV": -5.6, "upper_mark_eV": -0.6}, "Co 3d": {"electrons_per_atom": 7.7, "centre_eV": -2.74, "lower_mark_eV": -4.5, "upper_mark_eV": -0.9}, "In 5s": {"electrons_per_atom": 1.2, "centre_eV": -6.94, "lower_mark_eV": -8.6, "upper_mark_eV": -2.9}, "In 5p": {"electrons_per_atom": 2.8, "centre_eV": -3.46, "lower_mark_eV": -6.1, "upper_mark_eV": -0.5}}, "states_at_the_fermi_level_per_eV_per_atom": 1.37, "mean_states_per_eV_per_atom_in_ranges_from_the_fermi_level": {"−1.5 to 0 eV": 0.8, "−0.3 to 0 eV": 1.05, "0 to 0.3 eV": 0.98, "0 to 1.5 eV": 0.92}, "shares_at_the_fermi_level_percent": {"Co 3d": 74, "Zr 4d": 9, "In 5p": 8, "the rest": 8}, "states_at_the_fermi_level_per_eV_per_atom_of_its_element": {"Zr 4d": 0.76, "Co 3d": 1.53, "In 5s": 0.034, "In 5p": 0.7}}, "ground_state": {"method": "r²SCAN", "program": "our DFT code", "energy_above_hull_meV_per_atom": 37, "magnetic_order": "ferromagnetic"}, "notes_on_the_results": {"notes": ["Within 1.5 eV of the Fermi level the density of states, per eV and atom and averaged over about 0.1 eV, is highest (1.38) at −0.05 eV. It stays above half of that from −0.23 to +0.23 eV. Within 1.5 eV of the Fermi level it is lowest (0.51) at −0.40 eV."]}, "run_times": {"this_property": ["Our DFT code, r²SCAN single point with density of states (6 atoms, 9×9×9 k-mesh, 16×16×16 k-mesh for the density of states, spin-polarised): 77 s on 4 vCPUs (AMD EPYC)."]}}